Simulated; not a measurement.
{"formula": "RbAu(IO3)4", "space_group": "C2", "property": "elastic stiffness", "method": {"name": "r²SCAN, from the stresses under strains of about 1% with the atoms relaxed, at 0 K", "program": "dft", "known_error": "In our tests of r²SCAN on semiconductors and insulators without moments, the bulk modulus was typically 6% from the measured one (167 crystals), and the shear modulus 4%, mostly too high (57)."}, "notes": ["The constants are the independent ones, in Voigt's notation, with x along a and y in the plane of a and b.", "The first three moduli are a polycrystal's, as Hill's means of Reuss's and Voigt's bounds, and they give the sound speeds and the Debye temperature. The hydrostatic bulk modulus is a single crystal's, in the limit of zero pressure. The minimum conductivity is Cahill's estimate of what vibrations alone would carry in the same solid fully disordered, at high temperature, and isn't the crystal's.", "An elastically stable crystal can still have unstable vibrations.", "The values leave out spin–orbit coupling.", "The remaining notes are on the crystal's structure and ground state.", "In our tests on compounds of Rh, Ir, Pd, Pt or Au with oxygen or a halogen, the gap in r²SCAN was typically 30 to 50% narrower than HSE06's, which may itself be too wide."], "values": {"bulk_modulus_GPa": 21.0, "shear_modulus_GPa": 14.5, "young_modulus_GPa": 35.3, "poisson_ratio": 0.22, "elastically_stable": true, "elastic_constants_GPa": {"C11": 49.1, "C12": 10.7, "C13": 8.8, "C22": 26.3, "C23": 15.4, "C33": 51.5, "C44": 14.2, "C55": 21.2, "C66": 13.4, "C15": -1.0, "C25": -5.1, "C35": 7.9, "C46": -1.4}, "density_g_per_cm3": 5.42, "hydrostatic_bulk_modulus_GPa": 20.1, "bulk_modulus_bounds_GPa": [20.1, 21.9], "shear_modulus_bounds_GPa": [13.0, 15.9], "universal_anisotropy_index": 1.2, "bulk_over_shear_modulus": 1.45, "young_moduli_along_x_y_z_GPa": [44.6, 17.8, 36.5], "linear_compressibilities_along_x_y_z_per_TPa": [12.7, 29.2, 7.79], "longitudinal_sound_speed_km_per_s": 2.72, "transverse_sound_speed_km_per_s": 1.63, "mean_sound_speed_km_per_s": 1.81, "debye_temperature_K": 210, "minimum_lattice_thermal_conductivity_W_per_m_K": 0.51}, "structure": {"cell": {"a": 13.637, "b": 5.549, "c": 8.395, "beta": 108.8}, "sites": [["Rb", "2a", 0, 0.0008, 0], ["Au", "2b", 0, 0.1697, 0.5], ["I", "4c", 0.1544, 0.4753, 0.3453], ["I", "4c", 0.1782, 0.4261, 0.833], ["O", "4c", 0.0297, 0.5481, 0.1996], ["O", "4c", 0.1007, 0.1513, 0.7307], ["O", "4c", 0.1185, 0.1665, 0.409], ["O", "4c", 0.15, 0.6371, 0.5292], ["O", "4c", 0.199, 0.3009, 0.04], ["O", "4c", 0.2025, 0.8355, 0.1973]], "relaxed_in": "r²SCAN", "starting_structure": "a measured one from the Crystallography Open Database"}, "ground_state": {"method": "r²SCAN", "program": "dft", "energy_above_hull_meV_per_atom": 0, "magnetic_order": "none"}, "run_times": {"this_property": ["r²SCAN relaxation in a fixed cell for the elastic constants, 9 runs (18 atoms, 72 k-points): from 25 s (4 steps) to 57 s (7 steps) on 16 vCPUs (AMD EPYC), summing to 6.7 min."]}}